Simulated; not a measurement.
{"material": "amorphous Zn₄₁In₃₈Sn₂₁ oxide", "nominal_atomic_percent": {"In": 15.83, "O": 58.33, "Sn": 8.75, "Zn": 17.08}, "how_its_cells_were_made": "The learned potential PET-MAD-S 1.6 cooled 6 melts of about 101 atoms (starting temperature 3400 to 3800 K) at 75 to 83 K/ps, with its pressure corrected to DFT's, to 45% of their starting temperature, and then to 300 K in a few ps. VASP, in r²SCAN+rVV10 without spin, then relaxed each glass's atoms and volume at 0 K. Springs kept the hot anions from pairing. So fast a quench leaves more disorder than a real glass has, and the composition may really crystallise or unmix.", "cell": "Number 1 of 6. One cell's values scatter about the glass's.", "atoms_in_the_cell": {"In": 16, "O": 59, "Sn": 9, "Zn": 17}, "structure": {"method": "A learned potential's quench, last relaxed in r²SCAN+rVV10 by our DFT code.", "cubic_cell_side_angstrom": 10.774, "positions_angstrom": {"In": [[3.69, 3.92, 4.35], [0.32, 10.56, 1.02], [9.97, 9.2, 4.65], [3.88, 1.73, 7.27], [8.23, 8.12, 8.13], [2.08, 7.48, 10.23], [1.06, 6.96, 2.48], [6.47, 2.82, 9.22], [2.73, 8.9, 5.08], [8.91, 3.43, 7.01], [3.53, 4.84, 9.09], [3.62, 1.55, 0.36], [5.3, 8.29, 6.97], [4.65, 0.82, 4.08], [7.05, 9.43, 2.73], [6.47, 1.66, 1.52]], "O": [[10.55, 7.38, 3.97], [4.78, 3.46, 8.17], [5.32, 2.96, 0.29], [1.67, 7.38, 6.12], [9.02, 9.44, 9.51], [7.55, 3.34, 2.18], [10.26, 4.66, 5.92], [7.94, 7.94, 3.86], [7.4, 4.47, 8.04], [6.99, 7.0, 6.86], [7.93, 0.47, 2.37], [4.27, 0.66, 9.18], [1.79, 5.93, 8.75], [2.87, 10.47, 3.62], [1.09, 4.89, 3.21], [7.89, 1.65, 7.8], [6.87, 9.87, 7.38], [3.68, 8.8, 10.71], [1.92, 1.96, 7.75], [6.18, 8.4, 9.27], [4.51, 6.39, 7.88], [3.06, 1.98, 4.95], [5.45, 1.5, 6.06], [9.65, 7.97, 6.53], [0.35, 2.08, 5.29], [2.63, 3.32, 10.35], [2.19, 2.18, 2.14], [1.4, 5.97, 0.7], [0.26, 3.65, 0.19], [8.09, 8.18, 1.27], [8.27, 3.39, 10.23], [2.71, 4.47, 6.09], [0.91, 9.93, 5.77], [9.36, 5.43, 1.45], [10.67, 3.63, 8.31], [10.15, 2.7, 2.85], [6.93, 0.85, 10.2], [6.73, 5.99, 0.34], [6.08, 5.63, 2.87], [3.72, 9.71, 6.96], [5.38, 2.63, 3.34], [5.5, 4.58, 5.31], [4.08, 6.01, 10.75], [2.86, 7.87, 3.0], [5.42, 8.25, 1.98], [9.83, 1.27, 0.24], [3.61, 4.69, 2.41], [0.49, 8.5, 0.91], [0.07, 10.73, 3.09], [1.4, 8.97, 8.96], [4.37, 7.51, 5.22], [1.77, 0.66, 10.54], [9.38, 6.63, 9.39], [6.19, 10.27, 4.49], [8.96, 0.09, 5.28], [7.95, 2.56, 5.19], [4.74, 0.36, 1.72], [8.37, 5.26, 4.12], [10.48, 0.88, 8.44]], "Sn": [[8.78, 0.62, 9.41], [9.29, 3.38, 1.17], [1.48, 1.28, 3.82], [1.87, 4.13, 1.49], [6.84, 3.88, 4.03], [7.18, 0.58, 6.03], [7.88, 6.44, 2.29], [5.39, 7.52, 0.07], [0.86, 2.23, 9.52]], "Zn": [[3.12, 6.26, 6.54], [0.09, 6.43, 5.67], [5.23, 4.72, 1.22], [0.1, 5.28, 9.43], [9.11, 1.33, 3.73], [8.07, 6.77, 5.35], [0.49, 0.76, 6.72], [1.11, 3.56, 6.54], [3.68, 9.36, 1.93], [5.87, 5.2, 7.08], [0.65, 8.57, 7.32], [5.87, 10.32, 9.14], [4.62, 6.9, 3.39], [8.0, 5.32, 9.8], [9.56, 8.0, 0.05], [10.19, 4.29, 3.99], [2.96, 10.01, 8.87]]}}, "density": {"method": "The volume that VASP's r²SCAN+rVV10 gave after the learned potential's quench.", "known_error": "It was 4% from the measured density (root mean square) in 45 oxide glasses and dense films.", "g_per_cm3": 6.59}, "thermal_conductivity": {"method": "Calculated by the harmonic theory of Allen and Feldman, in r²SCAN+rVV10 without spin, by our plane-wave PAW DFT code. That relaxed the cell's atoms again at its volume, to 0.003 eV/Å, and found its force constants by perturbation theory, at 500 eV and Γ. They were interpolated to 4×4×4 wavevectors, with the long-ranged forces of the Born charges. A mode's diffusivity sums its couplings to the others by the heat flux, and we gave that sum's delta function a Gaussian's standard deviation of 0.97 meV, which is four spacings of the lower half of the modes. The modes have Bose–Einstein statistics, and the structure is frozen at every temperature. Anharmonicity, the long free paths of sound waves, any electrons' heat and a film's interfaces are left out.", "known_error": "It usually reads low, and it failed its check on films. For about 55 bulk oxide glasses at room temperature, it gave a median 0.8 of the measured value, and 0.65 to 1.1 for eight in ten. About a quarter of those were measured as diffusivities, which we multiplied by our own heat capacities. For 19 oxide and nitride films the median was 0.8 too, but that range was 0.5 to 1.6, and it predicted the changes between one laboratory's films no better than assuming none. In–Zn and In–Ga–Zn oxides read 0.45 to 0.75, and no oxide of Hf or Zr could be checked. Other temperatures are nearly unchecked, and the cold values can be much lower still, as Si₃N₄'s was at 100 K.", "at_300_k_w_per_m_k": 0.83, "along_x_y_and_z_at_300_k_w_per_m_k": [0.872, 0.842, 0.777], "by_temperature_w_per_m_k": {"100 K": 0.483, "150 K": 0.625, "200 K": 0.722, "250 K": 0.786, "300 K": 0.83, "400 K": 0.883, "500 K": 0.911, "600 K": 0.927}}, "dielectric_response": {"method": "Perturbation theory in r²SCAN+rVV10 by our DFT code, on a shifted 2×2×2 mesh, with the ions' part from the harmonic modes at Γ. One soft mode can dominate that part in a cell.", "known_error": "These weren't themselves checked against measurements. In 356 oxide cells both constants were a median 2% above those of a method in VASP, whose static constant erred by about 25% against measured oxides. That one was 1.6 to 1.8 times too high for five of nine films with much La or Zr, and only 0.4 to 0.6 of the four highest measured constants, those of Nb₂O₅, SrTa₂O₆, LaLuO₃ and a bismuth borate.", "electronic_dielectric_constant": 4.54, "static_dielectric_constant": 40.3, "mean_born_charges_e": {"In": 3.26, "O": -2.13, "Sn": 4.05, "Zn": 2.19}}, "run_times": ["r²SCAN+rVV10 relaxation, perturbation theory with a field and Allen–Feldman sums in our DFT code (101 atoms): 632 s on 16 vCPUs (AMD EPYC)."]}